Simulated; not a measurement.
{"formula": "RbBaCuCl4", "space_group": "P2_1/m", "property": "band gap", "method": {"name": "HSE06, without phonons or spin–orbit coupling, but for the values that name the coupling", "program": "dft"}, "notes": ["Coordinates of k are in the reciprocal axes of the conventional cell.", "The remaining notes are on the crystal's structure and ground state.", "r²SCAN binds monovalent Cu in halides too weakly against divalent Cu and the metal, by 0.3 to 0.5 eV for each Cu atom in our tests against measurement. So it makes the real CuCl, CuBr and CuI unstable, and halides with less Cu too stable."], "values": {"band_gap_eV": 4.38, "gap_type": "indirect", "valence_top_at": "zone-boundary point k = (0.5, 0, 0)", "conduction_bottom_at": "Γ", "least_direct_gap_eV": 4.43, "least_direct_gap_at": "Γ", "band_gap_with_spin_orbit_eV": 4.37}, "structure": {"cell": {"a": 6.705, "b": 6.836, "c": 9.022, "beta": 109.51}, "sites": [["Rb", "2e", 0.2368, 0.25, 0.4337], ["Ba", "2e", 0.2663, 0.25, 0.946], ["Cu", "2e", 0.72, 0.25, 0.8034], ["Cl", "2e", 0.8926, 0.25, 0.0725], ["Cl", "2e", 0.9003, 0.25, 0.6333], ["Cl", "4f", 0.4797, 0.5071, 0.7587]], "relaxed_in": "r²SCAN+rVV10", "starting_structure": "a calculated one from the Alexandria database"}, "ground_state": {"method": "r²SCAN+rVV10", "program": "dft", "energy_above_hull_meV_per_atom": 29, "band_gap_eV": 3.09, "magnetic_order": "none"}, "notes_on_the_results": {"notes": ["The gap with spin–orbit coupling is HSE06's, less the 0.01 eV that the coupling takes from the gap in r²SCAN on this structure."], "on_the_method": {"known_error": "In our tests on ten ionic halides to which it gave 4 to 6 eV, HSE06 was 1.1 to 2.6 eV narrower than the measured band gap."}}, "run_times": {"this_property": ["HSE06 single point with band energies (14 atoms, 18 k-points, bands at 6 k-points): 36 s on 16 vCPUs (Intel Xeon).", "r²SCAN single point, 2 runs (14 atoms): 19 s (24 k-points) and 33 s (96 k-points) on 4 vCPUs (Intel Xeon).", "r²SCAN single point with band energies (14 atoms, 24 k-points, bands at 85 k-points): 16 s on 16 vCPUs (Intel Xeon).", "r²SCAN single point with band energies (14 atoms, 24 k-points, bands at 27 k-points): 28 s on 4 vCPUs (Intel Xeon).", "r²SCAN+SOC single point with band energies (14 atoms, 24 k-points, with a search for the band edges over many further k-points): 9 s on 16 vCPUs (AMD EPYC).", "Together these used 22 vCPU-minutes.", "Of these, the runs added for a study of the band edges with spin–orbit coupling (methods run: r²SCAN, r²SCAN+SOC) used 12 vCPU-minutes.", "A calculation may also rest on runs that weren't added for it."]}}